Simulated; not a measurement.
{"formula": "LaFe4Sb12", "space_group": "Im-3", "property": "relaxed structure and ground state", "method": {"name": "PBEsol", "program": "dft", "in_general": "The crystal is relaxed with density functional theory in a plane-wave PAW code, using PBEsol, a GGA functional, with spin. DFT starts from a learned potential's guess (PET-MAD or PET-OMat) where that lies near the starting structure, and from the starting structure too where the guess goes far. A few collinear magnetic orders are tried wherever a moment survives, and the relaxation keeps the starting symmetry unless such an order lowers it. All this is at 0 K, for perfectly ordered crystals, without zero-point energy, spin–orbit coupling, a Hubbard U or long-range dispersion forces."}, "caution": "Some of these results are doubtful; see the notes after them.", "values": {"volume_Å3_per_atom": 21.82, "density_g_per_cm3": 8.16, "formation_energy_eV_per_atom": -0.277, "band_gap_eV": 0.0, "magnetic_order": "ferromagnetic", "net_spin_moment_μB_per_formula_unit": 0.87, "largest_atomic_spin_moment_μB": 0.25}, "structure": {"cell": {"a": 9.053}, "sites": [["La", "2a", 0, 0, 0], ["Fe", "8c", 0.25, 0.25, 0.25], ["Sb", "24g", 0, 0.1635, 0.3352]], "relaxed_in": "PBEsol", "starting_structure": "a calculated one from the Materials Project", "before_relaxation": {"space_group": "Im-3", "cell": {"a": 9.139}, "sites": [["La", "2a", 0, 0, 0], ["Fe", "8c", 0.25, 0.25, 0.25], ["Sb", "24g", 0, 0.1626, 0.3357]]}}, "notes_on_the_results": {"notes": ["Relaxed LaFe₄Sb₁₂: space group Im-3, 17 atoms in the primitive cell, 21.82 Å³ per atom, 8.16 g/cm³", "Neighbours: La has 12 Sb at 3.38 Å [icosahedron]. Fe has 6 Sb at 2.52 Å [octahedron, angles 85 to 95°]. Sb has 2 Fe at 2.52 Å (128° apart), 2 Sb at 2.96 and 2.98 Å and 1 La at 3.38 Å. The shortest La–Fe distance is 3.92 Å.", "Formation energy: −0.277 eV per atom, from double hcp La (space group P6_3/mmc), hcp Fe (space group P6_3/mmc, antiferromagnetic in PBEsol, unlike the real metal; PBEsol puts this form 37 meV per atom lower than bcc Fe) and rhombohedral Sb (space group R-3m).", "Magnetism: undecided, since the lowest states are too close to rank with confidence. One has no moments, and the results here are for another, which is ferromagnetic, with a net moment of 0.87 μB per formula unit (μ₀M = 0.027 T). The moments within atomic spheres, whose radii are about 0.4 of each atom's shortest bond and so grow with it, are La −0.03, Fe 0.25 μB. DFT often gives a metal weak moments that the real one lacks, so these may not be real.", "This is the lowest state found from ten collinear starts. On the structure relaxed from parallel spins, rougher runs with fewer k-points give the states these energies in meV per Fe: parallel, 0; no moments, +2.9. With the full k-points, and relaxed only where that promised a gain, the best other state lies 2.8 meV per Fe higher.", "Band gap (PBEsol): none, so it is a metal. Its Fermi level lies about 0.3 eV below a gap of about 0.5 eV, with 1 hole between them for every 17 atoms. The density of states at the Fermi level, averaged over about 0.1 eV, is 0.69 per eV per atom. Its spin polarisation is 76%, in favour of the minority spin. It isn't a half-metal: the majority spin has a gap of 0.69 eV, but the Fermi level lies 0.09 eV below it."]}, "run_times": {"this_calculation": ["PBEsol single point, 8 runs (17 atoms): from 8 s (5×5×5 k-mesh, light settings) to 29 s (256 k-points, spin-polarised) on 4 vCPUs (AMD EPYC), summing to 2.3 min.", "PBEsol single point, 7 runs (spin-polarised, light settings): from 8 s to 29 s (both of those: 34 atoms, 54 k-points) on 16 vCPUs (AMD EPYC), summing to 1.8 min.", "PBEsol relaxation (17 atoms, 5×5×5 k-mesh, spin-polarised, 5 steps): 23 s on 16 vCPUs (Intel Xeon).", "PBEsol single point with band energies, 3 runs (17 atoms, 256 k-points, spin-polarised): from 17 s (bands at 55 k-points) to 31 s (bands at 43 k-points) on 16 vCPUs, summing to 69 s.", "Together these used 62 vCPU-minutes."]}}